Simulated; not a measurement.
{"formula": "C2H10K4N2OPbSe4", "space_group": "P-1", "property": "Bader charges", "method": {"name": "r²SCAN+rVV10, with Bader's analysis of the density", "program": "our DFT code", "known_error": "In our tests on over 100 crystals, our DFT code's and VASP's mean charges of an element differed by 0.01 e in the median, and by about 0.3 e at most, in perchlorates, where our DFT code's match a calculation with all the electrons."}, "notes": ["Sites are numbered by element in the order of the structure's list, and are given only where an element's atoms differ by 0.05 e or more.", "A Bader charge is not an oxidation state: in a salt it's usually smaller, and in an alloy it also counts how the atoms share the space.", "Our own script averages the atoms' charges, and gives any maximum of the density on a bond between two like atoms of a non-metal or metalloid to those atoms.", "The values leave out spin–orbit coupling."], "caution": "The crystal's structure or ground state is in some doubt; see the notes after the results.", "structure": {"cell": {"a": 7.989, "b": 8.163, "c": 12.644, "alpha": 92.79, "beta": 102.42, "gamma": 92.9}, "sites": [["K", "2i", 0.0147, 0.2527, 0.066], ["K", "2i", 0.2726, 0.5857, 0.5553], ["K", "2i", 0.2793, 0.3861, 0.8109], ["K", "2i", 0.3475, 0.1285, 0.3542], ["Pb", "2i", 0.2273, 0.6562, 0.2384], ["C", "2i", 0.0451, 0.9195, 0.501], ["C", "2i", 0.4143, 0.0277, 0.9707], ["O", "2i", 0.459, 0.6936, 0.7629], ["N", "2i", 0.1796, 0.9032, 0.598], ["N", "2i", 0.3943, 0.999, 0.8531], ["H", "2i", 0.051, 0.184, 0.5059], ["H", "2i", 0.099, 0.9053, 0.4285], ["H", "2i", 0.1248, 0.9054, 0.6637], ["H", "2i", 0.2644, 1.004, 0.6097], ["H", "2i", 0.2736, 0.0272, 0.8156], ["H", "2i", 0.3115, 0.9561, 0.996], ["H", "2i", 0.405, 0.1575, 0.9957], ["H", "2i", 0.4278, 0.7949, 0.7995], ["H", "2i", 0.4776, 0.0773, 0.8261], ["H", "2i", 0.4637, 0.3602, 0.1799], ["Se", "2i", 0.0382, 0.9061, 0.185], ["Se", "2i", 0.0577, 0.4241, 0.3154], ["Se", "2i", 0.3171, 0.5486, 0.0611], ["Se", "2i", 0.4907, 0.2463, 0.6169]], "relaxed_in": "r²SCAN+rVV10", "starting_structure": "a measured one from the Crystallography Open Database"}, "values": {"mean_charges_e": {"K": 0.82, "Pb": 0.93, "C": 0.35, "O": -1.29, "N": -1.14, "H": 0.27, "Se": -1.0}, "charges_of_unlike_sites_e": {"H1": -0.01, "H2": 0.0, "H3": 0.37, "H4": 0.37, "H5": 0.38, "H6": 0.0, "H7": 0.0, "H8": 0.61, "H9": 0.37, "H10": 0.57, "Se1": -1.02, "Se2": -0.99, "Se3": -0.97, "Se4": -1.03}, "mean_basin_volumes_Å3": {"K": 22.1, "Pb": 25.0, "C": 7.8, "O": 20.4, "N": 15.3, "H": 5.0, "Se": 42.8}}, "ground_state": {"method": "r²SCAN+rVV10", "program": "our DFT code", "energy_above_hull_meV_per_atom": 41, "magnetic_order": "none"}, "notes_on_the_results": {"notes": ["The remaining notes are on the crystal's structure and ground state.", "Spin–orbit coupling narrows the gap in r²SCAN+rVV10 little, if at all. In our tests on such compounds of Pb, Bi or Po, that gap was typically 20 to 30% narrower than HSE06's, which may itself be too wide."]}, "run_times": {"this_property": ["Our DFT code, r²SCAN+rVV10 single point with Bader charges (48 atoms, 60 k-points): 59 s on 16 vCPUs (AMD EPYC)."]}}